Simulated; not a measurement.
{"formula": "TlCdBr3", "space_group": "Pnma", "property": "effective masses", "method": {"name": "r²SCAN+rVV10 without spin–orbit coupling or phonons, as the bare bands' conductivity masses, averaged over each edge's carriers at 300 K", "program": "The DFT code and BoltzTraP2 26.3.1", "known_error": "Without spin–orbit coupling, masses in compounds of Tl, Pb, Bi, Po or At can be far off, and in our tests on two lead chalcogenides were about four times the measured ones or more."}, "notes": ["A carrier's mass is the harmonic mean over directions.", "The distance to the next band is the least at one k-point, among the states within 0.1 eV of the edge.", "Spin–orbit coupling on its heavy atoms can change the masses markedly.", "Coordinates of k are in the reciprocal axes of the conventional cell.", "The remaining notes are on the crystal's structure and ground state.", "Without spin–orbit coupling, the gap in r²SCAN+rVV10 of a halide of Tl or Pb is typically about 10% too narrow.", "With spin–orbit coupling a gap in r²SCAN+rVV10 is usually too narrow, so it needn't be nearer the real one than the gap without."], "caution": "Some of these results are doubtful; see the notes after them.", "values": {"electron_mass_mₑ": 0.68, "electron_masses_by_direction_mₑ": {"along b": 0.52, "along c": 0.7, "along a": 0.95}, "electron_density_of_states_mass_mₑ": 1.7, "effective_density_of_conduction_states_at_300_K_per_cm3": 5.8e+19, "conduction_bottom_at": "zone-boundary point k = (0, 0, 0.5)", "distance_to_the_next_conduction_band_eV": 0.0, "hole_mass_mₑ": 1.2, "hole_masses_by_direction_mₑ": {"along b": 0.71, "along a": 1.1, "along c": 3.7}, "hole_density_of_states_mass_mₑ": 1.7, "effective_density_of_valence_states_at_300_K_per_cm3": 5.6e+19, "valence_top_at": "Γ", "distance_to_the_next_valence_band_eV": 0.0}, "structure": {"cell": {"a": 9.331, "b": 4.115, "c": 15.331}, "sites": [["Tl", "4c", 0.0666, 0.25, 0.1758], ["Cd", "4c", 0.3333, 0.25, 0.9431], ["Br", "4c", 0.2093, 0.25, 0.7856], ["Br", "4c", 0.3361, 0.25, 0.5067], ["Br", "4c", 0.4744, 0.25, 0.1056]], "relaxed_in": "r²SCAN+rVV10", "starting_structure": "a measured one from the Crystallography Open Database"}, "ground_state": {"method": "r²SCAN+rVV10", "program": "dft", "energy_above_hull_meV_per_atom": 0, "magnetic_order": "none"}, "notes_on_the_results": {"notes": ["Two bands meet at the conduction bottom.", "HSE06 puts the conduction bottom near k = (0, 0.48, 0), so the electrons' masses may differ from these."]}, "run_times": {"this_property": ["r²SCAN+rVV10 single point with band energies, 6 runs (20 atoms, 16 k-points): from 12 s (bands at 24 k-points) to 72 s (bands at 320 k-points) on 16 vCPUs (AMD EPYC), summing to 4.0 min.", "r²SCAN+rVV10 single point with band energies (20 atoms, 16 k-points, bands at 2 k-points): 18 s on 4 vCPUs (AMD EPYC).", "BoltzTraP2, band interpolation and Boltzmann transport (20 atoms, 8 bands, 540 irreducible k-points): 11 s on 4 vCPUs (AMD EPYC).", "Together these used 66 vCPU-minutes."]}}